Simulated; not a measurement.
{"formula": "Li15(NH)7(NH2)", "space_group": "Pc", "property": "orbital make-up of the electronic states", "method": {"name": "r²SCAN, with Löwdin's projections of the states", "program": "our DFT code", "known_error": "In our tests on 61 crystals, our DFT code and VASP agreed within 0.05 eV on a centre and 1 point on a share nine times in ten, but another choice of orbitals often changes a share by 10 to 60% of itself, and typically moves a centre by 0.1 eV, or by 0.3 for an early metal's d and 0.7 for a metal's p."}, "notes": ["Our DFT code projects the states on free atoms' orbitals, made orthogonal by Löwdin's method, and our own script averages over energy, so counts and shares are approximate.", "A shell's centre is the mean energy of the middle 80% of its filled states, over all its element's atoms, and its marks are the means around their 10% and 90% points. Its count includes its share of the bonds, so a formally empty shell has one too.", "What a shell has below the lowest energy that is counted, as in the 2s bands of N, O and F, is left out, so its count can be short.", "Energies are from the valence-band top, and states are counted down to −12 eV. A shell may have gaps between its marks, so its centre is a mean and needn't be a level. Weight in a distant band can pull a mark far out, and the centre too.", "The shares of the highest filled and the lowest empty state are means over any states that are degenerate with them. Those within 0.3 eV can differ, since a flatter band nearby can outweigh that state.", "The remaining notes are on the crystal's structure and ground state.", "The gap in r²SCAN is typically 20 to 30% too narrow, by our tests."], "caution": "Some of these results are doubtful; see the notes after them.", "values": {"filled_shells": {"N 2p": {"electrons_per_atom": 4.7, "centre_eV": -1.92, "lower_mark_eV": -4.9, "upper_mark_eV": -0.3}, "H 1s": {"electrons_per_atom": 0.4, "centre_eV": -5.05, "lower_mark_eV": -7.7, "upper_mark_eV": -3.8}}, "shares_within_0.3_eV_of_the_valence_band_top_percent": {"N 2p": 95, "the rest": 5}, "shares_within_0.3_eV_of_the_conduction_band_bottom_percent": {"N 2p": 15, "H 1s": 14, "the rest": 71}, "shares_of_the_highest_filled_state_percent": {"N 2p": 96, "the rest": 4}, "shares_of_the_lowest_empty_state_percent": {"H 1s": 14, "N 2p": 11, "the rest": 75}}, "structure": {"cell": {"a": 7.054, "b": 10.162, "c": 7.055, "beta": 91.18}, "sites": [["Li", "2a", 0, 0.0951, 0], ["Li", "2a", 0.0524, 0.3658, 0.5038], ["Li", "2a", 0.0582, 0.1319, 0.5117], ["Li", "2a", 0.0974, 0.4043, 0.0101], ["Li", "2a", 0.3016, 0.1121, 0.7385], ["Li", "2a", 0.3041, 0.3899, 0.7199], ["Li", "2a", 0.3124, 0.3915, 0.2942], ["Li", "2a", 0.5464, 0.3901, 0.0206], ["Li", "2a", 0.5594, 0.1279, 0.496], ["Li", "2a", 0.561, 0.2535, 0.777], ["Li", "2a", 0.5685, 0.3796, 0.5019], ["Li", "2a", 0.5971, 0.0961, 0.0076], ["Li", "2a", 0.8064, 0.1162, 0.2715], ["Li", "2a", 0.8182, 0.115, 0.7308], ["Li", "2a", 0.8489, 0.3576, 0.7597], ["N", "2a", 0.0474, 0.0039, 0.7513], ["N", "2a", 0.0749, 0.494, 0.756], ["N", "2a", 0.3159, 0.2563, 0.5203], ["N", "2a", 0.3178, 0.2614, 0.9742], ["N", "2a", 0.5432, 0.4861, 0.7588], ["N", "2a", 0.57, 0.0141, 0.7499], ["N", "2a", 0.79, 0.233, 0.9763], ["N", "2a", 0.8055, 0.2437, 0.5185], ["H", "2a", 0.1535, 0.0654, 0.2515], ["H", "2a", 0.1881, 0.2377, 0.915], ["H", "2a", 0.3113, 0.2, 0.399], ["H", "2a", 0.3244, 0.1999, 0.0884], ["H", "2a", 0.4535, 0.0469, 0.2451], ["H", "2a", 0.6775, 0.4749, 0.261], ["H", "2a", 0.7926, 0.2948, 0.3928], ["H", "2a", 0.8258, 0.2956, 0.0856], ["H", "2a", 0.9527, 0.451, 0.2483]], "relaxed_in": "r²SCAN", "starting_structure": "a calculated one from the Materials Project"}, "ground_state": {"method": "r²SCAN", "program": "our DFT code", "energy_above_hull_meV_per_atom": 5, "magnetic_order": "none"}, "notes_on_the_results": {"notes": ["The rest of the states lies in shells that aren't named, such as most elements' outer s, or in no orbital, as between the atoms. At the conduction-band bottom it is so large that the named shells are a poor description. Most metals' empty p shells aren't projected on, so their neighbours' counts and shares take in part of that weight."]}, "run_times": {"this_property": ["Our DFT code, r²SCAN single point with density of states (64 atoms, 48 k-points, 384-point k-mesh for the density of states): 4.2 min on 16 vCPUs (Intel Xeon)."]}}